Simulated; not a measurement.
{"formula": "Sr6Te3Se2S", "space_group": "C2/m", "property": "lattice thermal conductivity", "of": {"temperature_K": 600}, "method": {"name": "the phonons' Boltzmann equation with three-phonon, four-phonon and isotope scattering, and wave-like tunnelling between branches, on forces from r²SCAN+rVV10", "program": "The DFT code, phono3py 4.13 and FourPhonon 1.3, with our own scripts for the force constants", "known_error": "In our test of r²SCAN near 300 K on 44 crystals that are bonded in three dimensions, it lay typically 13% above single crystals' measured values and 50% above polycrystals', and one in ten was off by a factor of 2."}, "notes": ["Te and Se are ordered here on sites with like surroundings, over which a real sample may mix them at random. The conductivity is the ordered model's. Scattering by disorder is left out, so the disordered alloy's may be several times lower, above all where it mixes unlike masses.", "The conductivity is a mean over directions, for the perfect lattice as it is at 0 K, whether or not that survives to this temperature.", "The force constants were fitted to the forces in 118 randomly displaced supercells, with Born charges found by perturbation theory with r²SCAN.", "The strongest bonds set the cubic forces' share, which says little of a loosely held atom.", "The carriers' medians are weighted by the heat that each mode carries, and that of the free path needn't be the product of the other two. These medians follow whichever modes still carry the heat, so more scattering can raise them.", "Branches are counted from the lowest at each wavevector.", "The phonons' mesh has 630 wavevectors, and a listed mode's share of the heat is that of all its equivalent wavevectors together. The modes nearest Γ also stand for the longer waves that the mesh misses, so their shares, and those of the lowest frequencies, depend on the mesh. The four-phonon rates are sampled at random, so the lifetime and share of a mode that is scattered mostly that way can be far off.", "Tunnelling between branches is in the conductivity, and is left out of the shares of the heat and of the medians.", "An element's sites are numbered in the order in which the structure lists them.", "Wavevectors q are in the reciprocal axes of the conventional cell.", "The values leave out spin–orbit coupling.", "The remaining notes are on the crystal's structure and ground state.", "The gap in r²SCAN+rVV10 is typically 20 to 30% too narrow, by our tests.", "With spin–orbit coupling a gap in r²SCAN+rVV10 is usually too narrow, so it needn't be nearer the real one than the gap without."], "structure": {"cell": {"a": 19.791, "b": 4.529, "c": 9.09, "beta": 103.54}, "sites": [["Sr", "4i", 0.1604, 0, 0.5901], ["Sr", "4i", 0.1699, 0, 0.0749], ["Sr", "4i", 0.4973, 0, 0.2646], ["Te", "2a", 0, 0, 0], ["Te", "4i", 0.3326, 0, 0.6657], ["Se", "4i", 0.334, 0, 0.1679], ["S", "2c", 0, 0, 0.5]], "relaxed_in": "r²SCAN+rVV10", "starting_structure": "a calculated one from the Alexandria database"}, "values": {"conductivity_W_per_m_K": 2.6, "conductivity_by_axis_W_per_m_K": {"a": 2.8, "b": 2.6, "c": 2.5}, "principal_conductivities_W_per_m_K": [2.5, 2.6, 2.8], "isotopically_pure_conductivity_W_per_m_K": 2.7, "conductivity_in_100_nm_grains_W_per_m_K": 2.0, "frequency_below_which_heat_is_carried_in_100_nm_grains_cm-1": {"50%": 56, "90%": 108}, "percent_of_heat_by_the_lowest_three_branches_in_100_nm_grains": 50, "lattice_thermal_diffusivity_mm2_per_s": 2.1, "isochoric_heat_capacity_MJ_per_m3_K": 1.25, "heat_carriers": {"median_free_path_nm": 18, "median_speed_km_per_s": 2.0, "median_lifetime_ps": 8.1, "percent_of_heat_capacity_that_carries_half_the_heat": 2.4}, "frequency_below_which_heat_is_carried_cm-1": {"50%": 47, "90%": 103}, "percent_of_heat_by_frequency_cm-1": {"0 to 20": 18, "20 to 40": 24, "40 to 60": 24, "60 to 80": 13, "80 to 100": 9, "100 to 120": 8, "over 120": 4}, "percent_of_heat_by_branch": {"1": 32, "2": 16, "3": 13, "4": 6, "5": 4, "6": 2, "7 to 36": 26}, "modes_that_carry_the_most_heat": [{"branch": 1, "at": "q = (0, 1/15, 0)", "equivalent_wavevectors": 2, "frequency_cm-1": 10, "speed_km_per_s": 2.1, "lifetime_ps": 320, "percent_of_heat": 3.2}, {"branch": 2, "at": "q = (1/3, 0, 0)", "equivalent_wavevectors": 2, "frequency_cm-1": 12, "speed_km_per_s": 2.0, "lifetime_ps": 260, "percent_of_heat": 3.0}, {"branch": 1, "at": "q = (1/3, 0, 0)", "equivalent_wavevectors": 2, "frequency_cm-1": 12, "speed_km_per_s": 2.0, "lifetime_ps": 260, "percent_of_heat": 3.0}, {"branch": 1, "at": "q = (0, 1/15, 1/7)", "equivalent_wavevectors": 4, "frequency_cm-1": 15, "speed_km_per_s": 2.0, "lifetime_ps": 160, "percent_of_heat": 2.7}, {"branch": 1, "at": "q = (1/3, 1/15, −1/7)", "equivalent_wavevectors": 4, "frequency_cm-1": 17, "speed_km_per_s": 2.0, "lifetime_ps": 140, "percent_of_heat": 2.4}, {"branch": 1, "at": "q = (1/3, 1/15, 1/7)", "equivalent_wavevectors": 4, "frequency_cm-1": 20, "speed_km_per_s": 2.0, "lifetime_ps": 77, "percent_of_heat": 1.2}, {"branch": 2, "at": "q = (0, 1/15, 1/7)", "equivalent_wavevectors": 4, "frequency_cm-1": 16, "speed_km_per_s": 2.3, "lifetime_ps": 47, "percent_of_heat": 1.1}, {"branch": 3, "at": "q = (1/3, 0, −1/7)", "equivalent_wavevectors": 2, "frequency_cm-1": 27, "speed_km_per_s": 3.8, "lifetime_ps": 27, "percent_of_heat": 1.1}], "heat_capacity_weighted_anharmonic_linewidth_percent_of_frequency": 2.8, "that_linewidth_without_four_phonon_scattering_percent": 1.6, "cubic_forces_at_classical_thermal_displacements_percent_of_harmonic": 26, "four_phonon_percent_of_heat_carrying_phonons_scattering": 16, "tunnelling_percent_of_conductivity": 11}, "ground_state": {"method": "r²SCAN+rVV10", "program": "dft", "energy_above_hull_meV_per_atom": 27, "magnetic_order": "none"}, "notes_on_the_results": {"notes": ["The direction of the lowest principal value lies 10° from the normal to a and b.", "The conductivity would be 24% higher without four-phonon scattering, and 1% lower in the relaxation-time approximation.", "Our own correction for the longest sound waves, which phono3py's mesh samples poorly, gives 9% of the conductivity.", "The grains' walls are taken to scatter every phonon. The conductivity in grains includes 0.28 W/(m K) of tunnelling, which was calculated again with the walls' scattering added to the modes' widths.", "Tunnelling isn't calculated again for the mean values without four-phonon scattering and with one isotope of each element, but is held at 0.28 W/(m K).", "By the fitted force constants, the lowest optical mode at Γ is 51 cm⁻¹, moving the atoms mostly along c, with 45% of its kinetic energy on Sr (23% on Sr1 and 22% on Sr2), 38% on Te (38% on Te2) and 17% on Se; and the lowest mode of the waves that double the cell, at the zone-boundary point q = (1, 0, 0), is 33 cm⁻¹, moving the atoms mostly along c, with 45% of its kinetic energy on Sr (23% on Sr1 and 23% on Sr2), 35% on Te (35% on Te2) and 20% on Se. Under 40 cm⁻¹ the fit can be off by tens of cm⁻¹, and can hide a weak instability. A mode can be low because its atoms are heavy, so these shares needn't show which atom is held most loosely.", "A separate calculation of its harmonic spectrum, by frozen waves, found no imaginary mode at its own wavevectors."]}, "run_times": {"this_property": ["Drawing of randomly displaced supercells: 2 s on 4 vCPUs (AMD EPYC).", "r²SCAN+rVV10 single point, 122 runs: from 9 s (48 atoms, 4 k-points) to 38 s (60 atoms, 4 k-points) on 16 vCPUs, summing to 36 min.", "r²SCAN DFPT permittivity and Born charges with their ground state (12 atoms, 36 k-points, further k-points of its own for the field's response): 72 s on 16 vCPUs (AMD EPYC).", "phono3py and FourPhonon, phonon Boltzmann transport with three-phonon scattering and randomly sampled four-phonon processes, after a fit of force constants to given forces (12 atoms, 630 three-phonon q-points): 5.3 min on 16 vCPUs (AMD EPYC).", "Together these used 11 vCPU-hours."]}}